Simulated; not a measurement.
{"formula": "MgAu6", "space_group": "P4/mmm", "property": "relaxed structure and formation energy", "method": {"name": "r²SCAN", "program": "dft", "known_error": "On alloys and other crystals with few anions or none in our tests, it missed measured formation enthalpies by 0.05 eV per atom and volumes by 1.5% on average. Its competing phases and elements may have used any of our builds. Put on one zero, their energies agreed within 0.13 meV per atom in nine of ten, but about one magnetic run in fifty ended in another state."}, "notes": ["A learned potential took the relaxation's first steps, and DFT finished it. No distortion of lower symmetry was looked for, except any that an order of spins or orbitals brings, so the crystal may be unstable against one.", "The values with spin–orbit coupling rest on a further run, with no atom moved. All the others leave it out.", "The hull is built from a list of measured and predicted phases of these elements, in the same method. Most of those were relaxed by a learned potential and then loosely by DFT, which in a few left the potential's cell as it was.", "In our tests the cohesive energies of 22 transition metals missed by 0.4 eV per atom on average, and a compound carries its elements' errors in proportion.", "The states at the Fermi level are averaged over about 0.1 eV.", "A label such as Au1 counts that element's sites, in the structure's order.", "The formation energy is relative to hcp Mg and fcc Au."], "values": {"formation_energy_eV_per_atom": -0.175, "energy_above_hull_meV_per_atom": 65, "cohesive_energy_eV_per_atom": 3.35, "band_gap_eV": 0.0, "states_at_fermi_level_per_eV_per_atom": 0.28, "unenhanced_sommerfeld_coefficient_mJ_per_K2_per_mol_of_atoms": 0.65, "density_g_per_cm3": 15.25, "volume_Å3_per_atom": 18.76, "magnetic_order": "none", "formation_energy_with_spin_orbit_eV_per_atom": -0.178, "band_gap_with_spin_orbit_eV": 0.0, "states_at_fermi_level_with_spin_orbit_per_eV_per_atom": 0.29, "dimensions_of_bonding": 3, "is_polar": false, "nearest_neighbours_Å": {"Au–Au": 2.82, "Mg–Au": 2.84}, "neighbours": {"Mg": "12 Au (4 at 2.84 and 8 at 2.90 Å) [cuboctahedron]", "Au1": "8 Au at 2.82 Å [distorted cube]", "Au2": "4 Mg at 2.84 Å and 8 Au at 2.90 Å [cuboctahedron]", "Au3": "8 Au (2 at 2.82, 4 at 2.84 and 2 at 2.90 Å) and 2 Mg at 2.90 Å"}, "lowest_mixture_of_other_formulas": [{"formula": "Mg2Au9", "space_group": "C2/m", "share_of_atoms": 0.571, "formation_energy_eV_per_atom": -0.304, "structure_is_by_analogy": true}, {"formula": "MgAu10", "space_group": "C2/m", "share_of_atoms": 0.429, "formation_energy_eV_per_atom": -0.155, "structure_is_by_analogy": true}], "energy_above_that_mixture_meV_per_atom": 65}, "structure": {"cell": {"a": 4.02, "c": 8.124}, "sites": [["Mg", "1a", 0, 0, 0], ["Au", "1b", 0, 0, 0.5], ["Au", "1c", 0.5, 0.5, 0], ["Au", "4i", 0, 0.5, 0.2565]], "relaxed_in": "r²SCAN", "before_relaxation": {"source": "a calculated one from the Alexandria database", "space_group": "P4/mmm", "cell": {"a": 4.073, "c": 8.173}, "sites": [["Mg", "1a", 0, 0, 0], ["Au", "1b", 0, 0, 0.5], ["Au", "1c", 0.5, 0.5, 0], ["Au", "4i", 0, 0.5, 0.2559]]}}, "notes_on_the_results": {"notes": ["Another structure of this formula, one from our own calculations in space group C2/m, lies 64 meV per atom below the crystal. That structure has a formation energy of −0.239 eV per atom and 17.4 Å³ per atom, and is listed with 7 atoms in its primitive cell. On its own mesh of k-points, that structure's gap is zero in r²SCAN.", "No lower state came from starting with parallel spins."]}, "run_times": {"relaxation_and_ground_state": ["The learned potential PET-MAD, first guess at the structure, which DFT may not use (7 atoms): 18 s on 4 vCPUs (AMD EPYC).", "r²SCAN single point, 5 runs (7 atoms): from 7 s (216 k-points, light settings) to 14 s (648 k-points) on 4 vCPUs (AMD EPYC), summing to 55 s.", "r²SCAN relaxation (7 atoms, 294 k-points, 7 steps): 18 s on 4 vCPUs (AMD EPYC).", "r²SCAN single point with band energies (7 atoms, 384 k-points, bands at 160 k-points): 19 s on 4 vCPUs (AMD EPYC).", "r²SCAN single point with density of states (7 atoms, 144 k-points, 1,152-point k-mesh for the density of states): 12 s on 4 vCPUs (AMD EPYC).", "r²SCAN+SOC single point with density of states (7 atoms, 144 k-points, 1,152-point k-mesh for the density of states): 15 s on 16 vCPUs (AMD EPYC).", "Together these used 12 vCPU-minutes."]}}